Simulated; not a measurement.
{"formula": "YMoN3", "space_group": "P2_1/m", "property": "band gap", "method": {"name": "HSE06, without phonons or spin–orbit coupling, but for the values that name the coupling", "program": "dft", "known_error": "In our tests on 150 semiconductors to which it gave 1 to 4 eV, HSE06 missed the measured gap by 0.3 eV on average, and was up to about 1 eV too narrow in ionic ones."}, "notes": ["HSE06's band edges were sought on its k-mesh, at points where the ground state's bands lie at or near their edges, and where its own levels pointed to a narrower gap. So a place that symmetry doesn't fix is usually taken from those bands, and is only rough.", "Coordinates of k are in the reciprocal axes of the conventional cell."], "structure": {"cell": {"a": 5.703, "b": 3.632, "c": 7.932, "beta": 109.13}, "sites": [["Y", "2e", 0.1997, 0.25, 0.3981], ["Mo", "2e", 0.3888, 0.25, 0.8177], ["N", "2e", 0.0751, 0.25, 0.652], ["N", "2e", 0.5641, 0.25, 0.6635], ["N", "2e", 0.6295, 0.25, 0.0923]], "relaxed_in": "r²SCAN", "starting_structure": "a calculated one from the Alexandria database"}, "values": {"band_gap_eV": 1.82, "gap_type": "indirect", "valence_top_at": "near k = (0.46, 0.22, 0.03)", "conduction_bottom_at": "Γ", "least_direct_gap_eV": 1.86, "least_direct_gap_at": "Γ", "band_gap_with_spin_orbit_eV": 1.82}, "ground_state": {"method": "r²SCAN", "program": "dft", "energy_above_hull_meV_per_atom": 51, "band_gap_eV": 1.18, "magnetic_order": "none"}, "notes_on_the_results": {"notes": ["Spin–orbit coupling doesn't change the gap in r²SCAN on this structure, and so is taken not to change HSE06's.", "The remaining notes are on the crystal's structure and ground state.", "The crystal lies 51 meV per atom above another structure of this formula, one from the Materials Project in space group C2/c."]}, "run_times": {"this_property": ["HSE06 single point with band energies (10 atoms, 96 k-points, bands at 3 k-points): 21 s on 16 vCPUs (AMD EPYC).", "r²SCAN+SOC single point with band energies (10 atoms, 60 k-points, with a search for the band edges over many further k-points): 12 s on 16 vCPUs (AMD EPYC).", "Together these used 8.8 vCPU-minutes.", "Of these, the runs added for a study of the band edges with spin–orbit coupling (methods run: r²SCAN+SOC) used 3.2 vCPU-minutes.", "A calculation may also rest on runs that weren't added for it."]}}